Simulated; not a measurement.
{"formula": "Y4Zr3O12", "space_group": "P-1", "property": "point defect", "of": {"defect": "Zr vacancy", "site": ["Zr", "2i", 0.1518, 0.6025, 0.3301]}, "method": {"name": "r²SCAN supercell at one k-point, searched from several starting structures in PBEsol, corrected for its size, and set against HSE06's band edges", "program": "VASP 6.6.1, with our DFT code for the band edges and the permittivity, and pydefect 0.10.1 for the correction", "known_error": "This sort of defect wasn't checked systematically, but donors' levels deeper than 0.1 eV were 0.4 eV from measured ones on average, and anion vacancies' 0.6 eV; formation energies were 0.5 eV off for Schottky and Frenkel pairs, nearly all in halides, and a like calculation of neutral oxygen vacancies was 0.8 eV off."}, "notes": ["At a charge of −2 or above, the vacancy's holes can bond the anions around it in many ways. So further starting structures brought those anions together, or moved one towards the empty site. The most promising new structures, if any, were also relaxed in r²SCAN, and count where it finds them clearly lower. A still lower one isn't ruled out.", "The remaining notes are on the crystal's structure and ground state.", "The gap in r²SCAN is typically 20 to 30% too narrow, by our tests."], "caution": "Some of these results are doubtful; see the notes after them.", "structure": {"cell": {"a": 6.318, "b": 6.37, "c": 6.552, "alpha": 99.88, "beta": 98.48, "gamma": 99.61}, "sites": [["Y", "2i", 0.3027, 0.1345, 0.6097], ["Y", "2i", 0.3871, 0.6996, 0.8659], ["Zr", "1a", 0, 0, 0], ["Zr", "2i", 0.1518, 0.6025, 0.3301], ["O", "2i", 0.0224, 0.6788, 0.8823], ["O", "2i", 0.0787, 0.9126, 0.3046], ["O", "2i", 0.1716, 0.4303, 0.5746], ["O", "2i", 0.3138, 0.0662, 0.9406], ["O", "2i", 0.4114, 0.8115, 0.5657], ["O", "2i", 0.4137, 0.5837, 0.1795]], "relaxed_in": "r²SCAN", "starting_structure": "a calculated one from the Materials Project"}, "values": {"host_band_gap_eV": 5.83, "stable_charges": null, "transition_levels": [{"charges": "+4/+3", "above_valence_band_eV": 0.6, "below_conduction_band_eV": 5.22}, {"charges": "+3/+2", "above_valence_band_eV": null, "below_conduction_band_eV": null}, {"charges": "+2/+1", "above_valence_band_eV": null, "below_conduction_band_eV": null}, {"charges": "+1/0", "above_valence_band_eV": 1.53, "below_conduction_band_eV": 4.29}, {"charges": "0/-1", "above_valence_band_eV": 1.99, "below_conduction_band_eV": 3.84}, {"charges": "-1/-2", "above_valence_band_eV": null, "below_conduction_band_eV": null}, {"charges": "-2/-4", "above_valence_band_eV": null, "below_conduction_band_eV": null}], "formation_energy_with_fermi_level_at_valence_band_top_eV": {"+4": 1.95, "+3": 2.55, "+2": null, "+1": 4.53, "0": 6.06, "-1": 8.05, "-2": null, "-3": 12.14, "-4": 14.1}, "formation_energy_with_fermi_level_in_mid_gap_eV": 2.45, "growth_for_these_energies": {"favours_the_defect": "most", "chemical_potentials_from_elements_at_0_K_eV": {"Zr": -9.24}, "in_equilibrium_with": ["O₂ gas at 1000 K and 1 bar", "solid Y₂O₃ from the Materials Project"]}, "opposite_growth": {"chemical_potentials_from_elements_at_0_K_eV": {"Zr": -0.18}, "in_equilibrium_with": ["solid Y₂O₃ from the Materials Project", "solid ZrO (structure by analogy)"], "adds_to_formation_energy_eV": 9.07}, "unpaired_electrons": {"+4": 2, "+3": 1, "+2": 0, "+1": 1, "0": 0, "-1": 1, "-2": 0, "-4": 0}}, "ground_state": {"method": "r²SCAN", "program": "our DFT code", "energy_above_hull_meV_per_atom": 0, "magnetic_order": "none"}, "notes_on_the_results": {"notes": ["Charges from +4 to −4 were calculated, in a supercell of 76 atoms whose images lie 9.7 Å apart. There, at one mean-value k-point, away from Γ, VASP relaxed 96 defect structures with PBEsol, and then, with r²SCAN, the best at each charge that the defect held. A relaxation stops, often at its first step in the second functional, once it is predicted to gain under 4 meV more in the first or 8 meV in the second, and that gain is counted. One that runs out of steps may have up to 50 meV left. The size correction (after Kumagai and Oba) uses a static permittivity of 17 to 22 by axis. Of two sites it is on the one that is lowest at a charge of −4, by 0.89 eV in PBEsol. Its other charges were started only there, and on another site its levels may differ.", "Aligned by the mean electrostatic potential, HSE06's valence-band top lies 0.75 eV below r²SCAN's, and its conduction-band bottom 0.37 eV above r²SCAN's, whose gap is 4.70 eV with the supercell's settings. Unless it is said below, a deep level stays put while those edges move, so its depth changes by that edge's shift.", "At a charge of −4, its 6 nearest O (at first 2.06 to 2.21 Å away) move by 0.2 to 0.5 Å outwards. At a charge of −1, with one unpaired electron and 91% of the atoms' spin on two O, its 6 nearest O (at first 2.06 to 2.21 Å away) move by up to 0.4 Å outwards and 0.3 Å inwards, and two O have formed a bond of 1.34 Å. At a charge of 0, one O atom nearby moves 2.0 Å, into the empty site, and then has 2 O at 1.47 Å. At a charge of +1, with one unpaired electron and 88% of the atoms' spin on three O, one O atom nearby moves 2.2 Å, into the empty site, and then has 2 O at 1.37 Å. At a charge of +3, with one unpaired electron and 78% of the atoms' spin on three O, one O atom nearby moves 2.7 Å, into the empty site, and then has 2 O at 1.41 to 1.45 Å, and 5 atoms have between them formed 3 O–O bonds of 1.40 to 1.45 Å.", "At a charge of −2 it or the atoms near it can rearrange, but the best such structure that was found misses being stable by 0.19 eV where it comes nearest: its 6 nearest O (at first 2.06 to 2.21 Å away) move by up to 0.5 Å outwards and 0.4 Å inwards, and two O have formed a bond of 1.52 Å.", "The following capture's numbers are only for information, and aren't settled, since the energy of one of its two charges isn't. At a charge of −1 the defect can capture an electron from the conduction-band bottom, which frees 3.62 eV. The atoms then move, by 10.1 amu^½ Å in mass-weighted distance, and give 1.67 eV to phonons, so the emission peaks at 1.95 eV. Of that relaxation, 0.46 eV is the correction for the cell's size, mostly for the ions' polarisation beyond it. The motion and its forces are only those within the cell. By the forces that set off that motion, the phonons' mean energy is 84 meV, and so the Huang–Rhys factor is 20. That makes the band 0.88 eV wide at half its height in the cold, and 0.92 eV at 300 K. The two states' parabolas cross 0.57 eV up, which is the classical barrier to capture without light. Any error in HSE06's gap passes into these energies. This capture is at the level (−1/−2), 2.21 eV above the valence-band top and 3.62 eV below the conduction-band bottom. That isn't among the levels above, since the state at a charge of −2 misses being stable by 0.19 eV where it comes nearest. In that state, its 6 nearest O (at first 2.06 to 2.21 Å away) move by up to 0.5 Å outwards and 0.4 Å inwards, and two O have formed a bond of 1.52 Å.", "The closed shell at a charge of +2 came out unstable beside a stable open one, from whose structure it wasn't started. So a lower form or spin of it may have been missed, and its energy and levels aren't settled. The closed shell at a charge of −2 came out unstable beside a stable open one, from whose structure it wasn't started. So a lower form or spin of it may have been missed, and its energy and levels aren't settled. With the Fermi level at the conduction-band bottom, Y on Zr's site and a distant vacancy of Y together cost 1.0 eV less, so there this vacancy may turn into such a pair.", "These numbers aren't settled, and are only for information. The charges that came out stable are +4, +3, +1, 0, −1 and −4. With the Fermi level at the valence-band top, the formation energy came out at 3.86 eV at a charge of +2 and 10.26 eV at −2. Counted from the valence-band top, the runs put the level (+3/+1) at 0.99 eV and the level (−1/−4) at 2.02 eV.", "O₂ is taken as no richer than at 1000 K and 1 bar, and all else is at 0 K. With the Fermi level less than 2.30 eV below the conduction-band bottom its energy is below zero, so it would form until it had pushed the Fermi level back.", "The size correction reaches 2.7 eV, so the energy at a charge of −3 and −4 is less sure. The level (+4/+3) lies inside r²SCAN's own valence band, and would leave the gap if it moved with that edge to HSE06's. By this method, the last hole at a charge of +4 is bound hardly more deeply, if at all, than one that traps itself in the perfect crystal, which gains 0.74 eV with its self-interaction avoided. So it may belong or pass to the host, and that charge may not be stable. Its structure at a charge of +4 and +2 isn't described here, and may differ by bonds that are broken or made. Only the nearest neighbours are listed, so longer bonds may be left out. HSE06 often makes so wide a gap too narrow, by a few tenths of an eV or, in the widest, by over 2 eV, so levels may lie further from one edge or both than is given, and one just inside the true gap may be missed. The edges' error also passes into the formation energies of charged states, and of those with a shallow or localised carrier."]}, "run_times": {"this_property": ["Our DFT code, r²SCAN single point (19 atoms, 48 k-points): 14 s on 4 vCPUs (Intel Xeon).", "Our DFT code, HSE06 single point with band energies (19 atoms, 3×3×3 k-mesh, bands at 8 k-points): 1.9 min on 16 vCPUs (Intel Xeon).", "Our DFT code, r²SCAN single point with band energies (19 atoms, 100 k-points, bands at 4 k-points): 33 s on 4 vCPUs (Intel Xeon Platinum 8488C).", "Our DFT code, r²SCAN DFPT Γ-point phonons, permittivity and Born charges with their ground state (19 atoms, 48 k-points, further k-points of its own for the field's response): 32 s on 16 vCPUs (AMD EPYC).", "pydefect, finite-size charge corrections, 96 runs: 2 to 4 s each on 4 vCPUs, summing to 3.9 min.", "Its runs, timed or not, include those on the perfect crystal, and any on an element, but not those behind its hull of competing phases."]}}